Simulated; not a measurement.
{"formula": "Ag2PdIrF8", "space_group": "P-1", "property": "relaxed structure and formation energy", "method": {"name": "r²SCAN", "program": "Our DFT code, and our DFT code for spin–orbit coupling, in r²SCAN's locally collinear form", "known_error": "On oxides and halides in our tests, it missed measured formation enthalpies by 0.07 eV per atom and volumes by 1% on average. Its competing phases and elements may have used any of our builds. Put on one zero, their energies agreed within 0.13 meV per atom in nine of ten, but about one magnetic run in fifty ended in another state."}, "notes": ["The values with spin–orbit coupling rest on a further run, with no atom moved and the spins started along c. All the others leave it out. In our tests on six compounds, our DFT code and VASP differed by 0.01 eV per atom on average in the coupling's effect on the formation energy.", "The hull is built from a list of measured and predicted phases of these elements, in the same method. Most of those were relaxed by a learned potential and then loosely by DFT, which in a few left the potential's cell as it was.", "In our tests the cohesive energies of 22 transition metals missed by 0.4 eV per atom on average, and a compound carries its elements' errors in proportion.", "A label such as F1 counts that element's sites, in the structure's order.", "The formation energy is relative to fcc Ag, fcc Pd (ferromagnetic in r²SCAN, unlike the real metal; the moments lower that metal by about 10 meV per Pd atom), fcc Ir and F₂ molecules.", "Our list of phases has no other structure of this formula, so none was compared.", "Its gap is called direct or indirect in the zone of the magnetic cell, which is twice as large as the crystal's primitive cell and folds its bands.", "The magnetic orders were compared without spin–orbit coupling, which is strong on Ir, and can change which is lowest.", "r²SCAN can choose the wrong magnetic order, or give one to a crystal that really has none."], "caution": "Some of these results are doubtful; see the notes after them.", "values": {"formation_energy_eV_per_atom": -1.444, "energy_above_hull_meV_per_atom": 25, "cohesive_energy_eV_per_atom": 3.44, "band_gap_eV": 0.39, "gap_is_direct": true, "least_direct_gap_eV": 0.39, "density_g_per_cm3": 6.26, "volume_Å3_per_atom": 14.72, "magnetic_order": "antiferromagnetic", "kind_of_order_is_decided_in_this_method": false, "net_moment_μB_per_formula_unit": 0.0, "formation_energy_with_spin_orbit_eV_per_atom": -1.461, "band_gap_with_spin_orbit_eV": 0.43, "dimensions_of_bonding": 3, "is_polar": false, "nearest_neighbours_Å": {"Ir–F": 1.93, "Pd–F": 1.96, "Ag–F": 2.32}, "neighbours": {"Ag": "7 F (6 at 2.32 to 2.55 and 1 at 2.87 Å)", "Pd": "4 F (2 at 1.96 and 2 at 2.05 Å) [PdF₄ square]", "Ir": "6 F (4 at 1.93 and 2 at 2.00 Å) [IrF₆ octahedron, angles 86 to 94°]", "F1": "1 Ir at 2.00 Å, 1 Pd at 2.05 Å (Ir–F–Pd 122°) and 1 Ag at 2.55 Å", "F2": "1 Ir at 1.93 Å and 2 Ag at 2.48 and 2.87 Å", "F3": "1 Pd at 1.96 Å and 2 Ag at 2.32 and 2.36 Å", "F4": "1 Ir at 1.93 Å and 2 Ag at 2.44 and 2.45 Å"}, "shortest_distances_of_other_pairs_Å": {"Pd–Ir": 3.54, "Ag–Ag": 3.54, "Ag–Ir": 3.59, "Ag–Pd": 3.76}, "lowest_mixture_of_other_formulas": [{"formula": "Ag2IrF6", "space_group": "P4_2/mnm", "share_of_atoms": 0.75, "formation_energy_eV_per_atom": -1.488, "structure_is_from": "OQMD"}, {"formula": "PdF2", "space_group": "Pa-3", "share_of_atoms": 0.25, "formation_energy_eV_per_atom": -1.412, "structure_is_from": "the Materials Project"}], "energy_above_that_mixture_meV_per_atom": 25}, "structure": {"cell": {"a": 4.808, "b": 5.207, "c": 7.083, "alpha": 86.31, "beta": 89.76, "gamma": 86.41}, "sites": [["Ag", "2i", 0.4461, 0.5127, 0.7468], ["Pd", "1a", 0, 0, 0], ["Ir", "1b", 0, 0, 0.5], ["F", "2i", 0.1346, 0.1339, 0.7393], ["F", "2i", 0.1124, 0.291, 0.3424], ["F", "2i", 0.3071, 0.7342, 1.0094], ["F", "2i", 0.3451, 0.7976, 0.4657]], "relaxed_in": "r²SCAN", "before_relaxation": {"source": "a calculated one from the Alexandria database", "space_group": "P-1", "cell": {"a": 4.967, "b": 5.32, "c": 7.223, "alpha": 85.85, "beta": 87.96, "gamma": 84.97}, "sites": [["Ag", "2i", 0.4658, 0.4927, 0.7512], ["Pd", "1a", 0, 0, 0], ["Ir", "1b", 0, 0, 0.5], ["F", "2i", 0.1152, 0.1448, 0.7326], ["F", "2i", 0.1278, 0.2694, 0.3291], ["F", "2i", 0.3121, 0.738, 0.997], ["F", "2i", 0.3405, 0.784, 0.4837]]}}, "notes_on_the_results": {"notes": ["DFT reaches this structure both by itself and after a learned potential has taken the relaxation's first steps. No distortion of lower symmetry was looked for, except any that an order of spins or orbitals brings, so the crystal may be unstable against one.", "The lowest orders that were compared lie within 1 meV per magnetic atom of each other, so in this method the crystal would order only below about 10 K, if at all, unless other pairs of spins couple more strongly.", "Through its 7 F, Ag shares edges with 2 Ag and 1 Ir, and corners with 2 Ag, 3 Pd and 3 Ir. Through its 4 F, Pd shares corners with 6 Ag and 2 Ir. Through its 6 F, Ir shares edges with 2 Ag, and corners with 6 Ag and 2 Pd.", "The PdF₂ in the mixture lies 2 meV per atom below its usual form, which is in space group P4_2/mnm (COD 2310524).", "The magnetic order is undecided, since the lowest states are too close to rank with confidence.", "The gap depends on the order: in r²SCAN and on the same k-points, another state, with a net moment of 1.0 μB per formula unit, has a gap that is 0.13 eV narrower.", "Spin–orbit coupling changes the gap by at most a third, and on average narrows the direct gaps by under a third of the least one, so the bands are taken not to be inverted by it.", "Without a U, the gap in r²SCAN of a compound with moments on an open d shell can be several times too narrow.", "Spin–orbit coupling takes its largest spin moment from 0.47 to 0.23 μB.", "The two runs' gaps are 0.43 eV with the coupling and 0.41 eV without it. The gap with the coupling is given as it stands, so its difference from the ground state's own gap includes the change of PAW data. The spins' common axis was held where it started, and another may be lower in energy.", "With spin–orbit coupling, Ir's spin density can point many ways within each atom, and r²SCAN has no unique form for that. The run with it takes the locally collinear form, which follows the spin's direction at each point. The gap and Ir's spin can depend strongly on that choice, and on the code. The projected form, which is our DFT code's default and takes only the spin along one axis, tends to give narrower gaps, and the multicollinear form wider ones. None is known to be the most accurate. We haven't tested this form's energies or densities of states against another code."]}, "run_times": {"relaxation_and_ground_state": ["The learned potential PET-MAD, first guess at the structure, which DFT may not use (12 atoms): 16 s on 4 vCPUs (AMD EPYC).", "Our DFT code, r²SCAN single point, 3 runs (12 atoms): from 16 s (108 k-points, light settings) to 27 s (60 k-points, spin-polarised) on 4 vCPUs (AMD EPYC), summing to 64 s.", "Our DFT code, r²SCAN single point, 14 runs (spin-polarised): from 8 s (12 atoms, 112 k-points, light settings) to 23 s (12 atoms, 256 k-points) on 16 vCPUs (AMD EPYC), summing to 3.6 min.", "Our DFT code, r²SCAN relaxation, 6 runs (spin-polarised): from 17 s (12 atoms, 60 k-points, 6 steps) to 50 s (12 atoms, 108 k-points, 11 steps) on 16 vCPUs (AMD EPYC), summing to 3.3 min.", "Our DFT code, r²SCAN single point with band energies, 2 runs (24 atoms, 128 k-points, spin-polarised): 69 s (bands at 202 k-points) and 2.1 min (bands at 72 k-points) on 16 vCPUs.", "Our DFT code, r²SCAN single point with band energies (24 atoms, 36 k-points, bands at 13 k-points, spin-polarised): 17 s on 16 vCPUs (AMD EPYC).", "Our DFT code, r²SCAN+SOC single point with band energies (24 atoms, 36 k-points, bands at 13 k-points, with a search for the band edges over many further k-points): 1.9 min on 16 vCPUs (Intel Xeon).", "Together these used 3.4 vCPU-hours."]}}